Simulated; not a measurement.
{"title": "The resistivity that dilute Be adds to Al", "method": "Plane-wave PAW DFT in our DFT code, at 570 eV with a Fermi–Dirac smearing of 0.1 eV. In a small cell of 64 sites, r²SCAN relaxed each defect from one or more shaken starts with no symmetry, and the lowest end was searched for lower electronic and magnetic states in each functional but LAK, which is run without spin, and only where r²SCAN finds no moment. A moment that gains under 0.01 eV is dropped. That form, and up to two within 0.2 eV of it, were then relaxed with their symmetry held in a large cell of 216 sites at the crystal's own lattice, which chose between them. The resistivity is that of a lone defect in the infinite metal, to all orders in the large cell's self-consistent potential (on 4×4×4 k-points), and is averaged over its equivalent sites and orientations. One at.% is one defect for each 100 of the crystal's atoms. PBEsol, RPBE and LAK take the same structure, scaled to their own volume of the crystal. It's the cold, dilute limit, with no phonons, clusters or Kondo effect, and with no spin–orbit coupling unless that is named.", "our tests": "In our r²SCAN tests on about ten symmetric defects in six good metals, a denser mesh or a smearing of 0.04 eV changed the resistivity by at most 2%, and a cell of half the size by at most 4% (or 5% for one very weak scatterer). On 28 impurities' places, about twice as many fresh starts of the same kinds found nothing lower by more than about 0.01 eV, but other kinds of start often did. The functionals' spread is no bound on the error. Where H, B, C, N, O, F, P, S, Cl or Ar stands for a host atom, it was also searched from farther off that site. That found a lower form or pair at about one site in five, as their records say. Other guests had that search only in a few roomy hosts. About 600 of the searched sites also had a wider search in VASP, which led to a still lower form or pair at about 4% of them, so some of the rest probably have one too.", "lab check": "This method passed its lab check on elemental metals. The main method differed from the measured residual resistivities of 67 solutes and vacancies, in 12 elemental metals, by 30% on average, where our limit for passing is 35%. The 6 vacancies were off by a factor of 1.6 on average (5 too high), and the 12 solutes in cobalt by a factor of 1.6 on average (11 too low). The worst was a magnetic solute, too low by a factor of 4.9 in r²SCAN, but within a quarter in three other functionals. The main method differed from 6 less certain values, among them Ru's only two, by a factor of 2.3 on average. We found no measurement for Rh, Ir or a compound.", "host": {"formula": "Al", "structure": "fcc", "space group": "Fm-3m (225)", "a, b and c in r²SCAN, Å": [3.995, 3.995, 3.995]}, "defects": [{"defect": "Be on the Al site", "the added resistivity in the dilute limit, in µΩ·cm per at.%, as a mean over directions": {"r²SCAN": 0.174, "PBEsol": 0.17, "RPBE": 0.161, "LAK": 0.177}, "the methods' range, as % of their mean": 9, "that resistivity from the small cell, in r²SCAN": {"relaxed": 0.18, "with the host's atoms left on their sites": 0.218}, "the relaxed defect, in r²SCAN": {"nearest atoms' distances from it, Å (and those of their sites in the perfect crystal)": ["12 Al at 2.77 (2.83)"], "largest move of a host atom, Å": 0.05, "swelling of the crystal at a fixed number of sites, Å³, from the stress": -6.8}, "search": {"starts": 1}}], "series": ["The resistivity of Be in place of an atom in conductors for wiring", "The resistivity of foreign atoms on the Al site of Al"], "structures, in r²SCAN": {"crystal": {"primitive vectors, Å": [[0.0, 1.9977, 1.9977], [1.9977, 0.0, 1.9977], [1.9977, 1.9977, 0.0]], "atoms, Å": ["Al 0 0 0"], "supercell, in primitive vectors": [[6, 0, 0], [0, 6, 0], [0, 0, 6]]}, "Be on the Al site": {"place in the crystal, Å": [0.0, 0.0, 0.0], "nearest atoms, from there": ["Be 0 0 0", "Al 1.962 1.962 0", "Al -1.962 -1.962 0", "Al 1.962 0 1.962", "Al 0 -1.962 1.962", "Al -1.962 0 -1.962", "Al 0 1.962 -1.962", "Al 0 1.962 1.962", "Al -1.962 0 1.962", "Al -1.962 1.962 0", "Al 0 -1.962 -1.962", "Al 1.962 0 -1.962", "Al 1.962 -1.962 0", "Al 0 0 3.996", "Al 0 3.996 0", "Al -3.996 0 0", "Al 3.996 0 0", "Al 0 -3.996 0", "Al 0 0 -3.996"]}}, "run_times": ["r²SCAN relaxation of the perfect crystal in our DFT code (1 atoms): 3 s on 8 vCPUs (AMD EPYC).", "r²SCAN relaxations from several starts, without symmetry, in our DFT code (64 atoms): 160 s on 16 vCPUs (Intel Xeon).", "r²SCAN search for lower electronic states in our DFT code (64 atoms): 84 s on 16 vCPUs (Intel Xeon).", "PBEsol stresses of the perfect crystal, for its volume, in our DFT code (1 atoms): 5 s on 8 vCPUs (AMD EPYC).", "PBEsol search for lower electronic states in our DFT code (64 atoms): 72 s on 16 vCPUs (Intel Xeon Platinum 8259CL).", "RPBE stresses of the perfect crystal, for its volume, in our DFT code (1 atoms): 6 s on 8 vCPUs (AMD EPYC).", "RPBE search for lower electronic states in our DFT code (64 atoms): 32 s on 16 vCPUs (AMD EPYC).", "r²SCAN relaxation in our DFT code (216 atoms): 49 s on 16 vCPUs (Intel Xeon 6975P-C).", "r²SCAN residual resistivity in our DFT code, 3 runs (64 to 216 atoms): 26 to 161 s each on 16 vCPUs (AMD EPYC, AMD EPYC 9R45, Intel Xeon).", "PBEsol residual resistivity in our DFT code (216 atoms): 285 s on 16 vCPUs (AMD EPYC 9755).", "RPBE residual resistivity in our DFT code (216 atoms): 372 s on 16 vCPUs (AMD EPYC 9755).", "LAK stresses of the perfect crystal, for its volume, in our DFT code (1 atoms): 6 s on 8 vCPUs (AMD EPYC).", "LAK residual resistivity in our DFT code (216 atoms): 173 s on 16 vCPUs (AMD EPYC).", "r²SCAN single point on the perfect supercell in our DFT code, 2 runs (64 to 216 atoms): 6 to 13 s each on 16 vCPUs (AMD EPYC).", "PBEsol single point on the perfect supercell in our DFT code (216 atoms): 13 s on 16 vCPUs (AMD EPYC).", "RPBE single point on the perfect supercell in our DFT code (216 atoms): 14 s on 16 vCPUs (AMD EPYC).", "r²SCAN stresses of the perfect crystal, for its volume, in our DFT code (1 atoms): 4 s on 8 vCPUs (AMD EPYC)."]}